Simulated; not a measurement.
{"formula": "La4AsP2", "space_group": "Cmcm", "property": "altermagnetism and spin splitting", "method": {"name": "r²SCAN+rVV10", "program": "dft", "known_error": "Its classing of a given order agreed with a second analysis for all 137 antiferromagnets in our tests, so it is as sure as the calculated order and structure."}, "notes": ["In the calculated order, spins are parallel out to 4.24 Å, and opposed in all of the La2–La2 pairs at 7.11 Å and in none at 7.28 Å. An element's sites are numbered as they come in the structure. The real crystal's pattern can be another."], "caution": "The crystal's structure or ground state is in some doubt; see the notes after the results.", "values": {"is_altermagnet": false, "largest_spin_moment_within_a_sphere_μB": 0.09}, "structure": {"cell": {"a": 4.236, "b": 13.931, "c": 13.929}, "sites": [["La", "4a", 0, 0, 0], ["La", "4c", 0, 0.4493, 0.25], ["La", "8f", 0, 0.2727, 0.6232], ["As", "4c", 0, 0.104, 0.25], ["P", "8f", 0, 0.3618, 0.0616]], "relaxed_in": "r²SCAN+rVV10", "starting_structure": "a calculated one from the Alexandria database"}, "ground_state": {"method": "r²SCAN+rVV10", "program": "dft", "energy_above_hull_meV_per_atom": 31, "magnetic_order": "antiferromagnetic"}, "notes_on_the_results": {"notes": ["It isn't an altermagnet, since an inversion takes one spin's atoms to the other's, which makes the two spins' bands the same at every k-point. None of the orders that were searched is one.", "The remaining notes are on the crystal's structure and ground state.", "Only some starts reach its moments, and DFT often gives such a metal moments that the real one lacks, so this one's may not be real."]}}